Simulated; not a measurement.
{"formula": "KH", "space_group": "Fm-3m", "property": "lattice thermal conductivity", "of": {"temperature_K": 600}, "method": {"name": "the phonons' Boltzmann equation with three-phonon, four-phonon and isotope scattering, and wave-like tunnelling between branches, on forces from r²SCAN", "program": "The DFT code, phono3py 4.13 and FourPhonon 1.3, with our own scripts for the force constants", "known_error": "In our tests near 300 K, some in PBEsol, crystals that were too anharmonic for this method or had imaginary modes came out at 0.3 to 4 times the measured value."}, "notes": ["Wavevectors q are in the reciprocal axes of the conventional cell.", "The remaining notes are on the crystal's structure and ground state.", "The gap in r²SCAN is typically 20 to 30% too narrow, by our tests."], "caution": "Some of these results are doubtful; see the notes after them.", "structure": {"cell": {"a": 5.658}, "sites": [["K", "4a", 0, 0, 0], ["H", "4b", 0.5, 0.5, 0.5]], "relaxed_in": "r²SCAN", "starting_structure": "a measured one from the Crystallography Open Database"}, "values": {"conductivity_W_per_m_K": null}, "ground_state": {"method": "r²SCAN", "program": "dft", "energy_above_hull_meV_per_atom": 0, "magnetic_order": "none"}, "notes_on_the_results": {"notes": ["The conductivity isn't settled, since in displacements as large as thermal motion's at 600 K the cubic forces are 36.0% of the harmonic ones, and we trust force constants of the lattice at rest only up to 30%. The fitted force constants give no imaginary phonon.", "Its phonons' widths are on average 17.0% of their frequencies, counting none as over 100%, where we trust this perturbation theory only up to 8%. Without four-phonon scattering, whose calculated rates are unsure once they are so high, the mean width would be 10.3%. The solution itself came to 2.66 W/(m K), as a mean over directions. That and the figures below may be far off, and count as no values. In our tests, crystals that were too anharmonic mostly came out at 0.4 to 0.9 times their measured conductivities, but CuI at 4 times. The force constants were fitted to the forces in 72 randomly displaced supercells, with Born charges found by perturbation theory with r²SCAN.", "The heat capacity is 1.68 MJ/(m³ K). In displacements as large as classical thermal motion's, the cubic forces are 36% of the harmonic ones. The strongest bonds set that figure, which says little of a loosely held atom. Over all the modes, most of which carry little heat, the phonons' widths are on average 17.0% of their frequencies, and would be 10.3% without four-phonon scattering. Four-phonon collisions make 43% of the scattering of those that carry the heat.", "Half of the heat is carried by phonons below 74 cm⁻¹, and nine tenths below 118, in a spectrum that reaches 797 and whose widest gap runs from 150 to 480. Half is carried by free paths of over 8.5 nm, in modes that hold 3.9% of the heat capacity. Half is carried by phonons that are faster than 2.3 km/s, and half by those that live longer than 3.8 ps. These medians follow whichever modes still carry the heat, so more scattering can raise them.", "By frequency, in steps of 20 cm⁻¹ from zero, the shares of the heat are 8, 18, 11, 18, 20, 15 and 6%, with 4% above 140. By branch, counted from the lowest at each wavevector, they are 26, 41, 30, 0, 1 and 2%.", "These are the 8 modes with the largest shares of the heat on this mesh of 9,261 wavevectors, each with its number of equivalent wavevectors, its frequency, speed and lifetime, and their joint share: branch 3 at q = (1/21, 1/21, 1/21), ×8, 21 cm⁻¹, 4.3 km/s, 43 ps, 4.7%; branch 2 at q = (2/21, 0, 0), ×6, 14 cm⁻¹, 2.5 km/s, 130 ps, 3.4%; branch 1 at q = (2/21, 0, 0), ×6, 14 cm⁻¹, 2.5 km/s, 130 ps, 3.4%; branch 1 at q = (2/21, 2/21, 0), ×12, 21 cm⁻¹, 2.6 km/s, 64 ps, 2.9%; branch 1 at q = (4/21, 2/21, 0), ×24, 32 cm⁻¹, 2.5 km/s, 36 ps, 2.5%; branch 3 at q = (2/21, 2/21, 0), ×12, 35 cm⁻¹, 4.2 km/s, 9.6 ps, 1.2%; branch 1 at q = (1/7, 1/21, 1/21), ×24, 24 cm⁻¹, 2.5 km/s, 11 ps, 0.9%; branch 3 at q = (5/21, 1/7, 1/21), ×48, 70 cm⁻¹, 3.8 km/s, 2.7 ps, 0.9%. The modes nearest Γ also stand for the longer waves that the mesh misses, so their shares, and those of the lowest frequencies, depend on the mesh. The four-phonon rates are sampled at random, so the lifetime and share of a mode that is scattered mostly that way can be far off.", "It would be 141% higher without four-phonon scattering, 1% higher with one isotope of each element, and 5% lower by relaxation times, which treat every collision as resisting the flow. The rise without four-phonon scattering is more than those collisions' share suggests, partly since it rests on modes with little other scattering, which are sampled coarsely. Tunnelling between modes gives 9% of it, or 0.23 W/(m K), which is left out of the shares of the heat above. Our own correction for the longest sound waves, which phono3py's mesh samples poorly, gives 6% of the conductivity. In grains of 100 nm, whose walls scatter every phonon, it is 2.17 W/(m K), or 82% as much. Of the heat in those grains, tunnelling aside, half is carried below 83 cm⁻¹ and nine tenths below 124, and the lowest three branches carry 96%. Tunnelling isn't calculated again for the mean values without four-phonon scattering, with one isotope of each element and in grains, but is held at 0.23 W/(m K).", "By the fitted force constants, the lowest optical mode at Γ is 480 cm⁻¹, with 97% of its kinetic energy on H; and the lowest mode of the waves that double the cell, at L, is 85 cm⁻¹, moving the atoms mostly across the wavevector, with 100% of its kinetic energy on K.", "At 600 K its phonons are strongly damped. Heat then also shifts their frequencies, which is left out, and can change the value by a third or more. Hydrogen's zero-point motion is large, and its effect on the force constants is left out. In our test, r²SCAN gave LiH 1.5 times its measured conductivity, and NaH 3 times a pressed pellet's.", "A separate calculation of its harmonic spectrum, by frozen waves, found no imaginary mode at its own wavevectors.", "The remaining notes are on the crystal's structure and ground state.", "Learned potentials relaxed some other structures of this formula and put them higher, and DFT didn't calculate them, so one may still be lower."]}, "run_times": {"this_property": ["Drawing of randomly displaced supercells: 1 s on 4 vCPUs (AMD EPYC).", "r²SCAN single point, 70 runs: from 8 s (24 atoms, 8 k-points) to 21 s (32 atoms, 12 k-points) on 4 vCPUs (AMD EPYC), summing to 15 min.", "r²SCAN single point, 6 runs: from 6 s (28 atoms, 18 k-points) to 15 s (30 atoms, 3×3×3 k-mesh) on 16 vCPUs (AMD EPYC), summing to 62 s.", "r²SCAN DFPT permittivity and Born charges with their ground state (2 atoms, 6×6×6 k-mesh, further k-points of its own for the field's response): 8 s on 4 vCPUs (AMD EPYC).", "phono3py and FourPhonon, phonon Boltzmann transport with three-phonon scattering and randomly sampled four-phonon processes, after a fit of force constants to given forces (2 atoms, 9,261 three-phonon q-points): 96 s on 16 vCPUs (AMD EPYC).", "Together these used 1.7 vCPU-hours."]}}